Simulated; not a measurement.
{"formula": "NiTcI6", "space_group": "P-31m", "property": "refractive index and optical absorption", "method": {"name": "r²SCAN+U+rVV10 by independent particles, moved to HSE06's gap, without excitons, local fields, phonons or spin–orbit coupling", "program": "dft", "known_error": "We have no test on magnets, and in our tests on 54 other crystals with direct gaps over 1.2 eV, it missed the refractive index measured below the gap by 3% on average."}, "notes": ["In a magnet one shift for all transitions is crude, and those within an ion's own shell, which colour many such crystals, are missing. Local fields would lower the index and the absorption most for light polarised perpendicular to its chains. If p, d or f levels of I form a band edge, spin–orbit coupling mixes them, which can brighten a weak or forbidden transition, though not one that parity forbids.", "Spin–orbit coupling, which is left out, may change the gap and this spectrum.", "The onsets share the error of HSE06's gap. In our tests on 44 magnetic insulators of 3d metals, HSE06 missed the measured gap, mostly an edge of absorption, by 0.7 eV on average, and was usually too wide.", "The remaining notes are on the crystal's structure and ground state.", "With spin–orbit coupling a gap in r²SCAN+U+rVV10 is usually too narrow, so it needn't be nearer the real one than the gap without.", "r²SCAN+U+rVV10 can choose the wrong magnetic order, or give one to a crystal that really has none."], "caution": "Some of these results are doubtful; see the notes after them.", "values": {"refractive_index_at_long_wavelengths": 2.68, "electronic_permittivity": 7.2, "refractive_index_at_589_nm": 3.92, "refractive_index_at_589_nm_by_polarisation": {"across c": 3.56, "along c": 4.56}, "birefringence_at_long_wavelengths": 0.229, "birefringence_at_589_nm": 1.094, "abbe_number": null, "onset_of_direct_absorption_at_1_per_μm_eV": 1.85, "onset_above_band_gap_eV": 0.28, "onset_of_direct_absorption_at_10_per_μm_eV": 2.02, "direct_absorption_at_589_nm_per_μm": 21, "efficiency_of_an_ideal_solar_cell_0.5_μm_thick_by_direct_absorption_percent": 21.7}, "structure": {"cell": {"a": 6.997, "c": 6.582}, "sites": [["Ni", "1a", 0, 0, 0], ["Tc", "1b", 0, 0, 0.5], ["I", "6k", 0.3132, 0, 0.2524]], "relaxed_in": "r²SCAN+U+rVV10 (U = 2.4 eV on Ni)", "starting_structure": "a calculated one from the Alexandria database"}, "ground_state": {"method": "r²SCAN+U+rVV10", "program": "dft", "energy_above_hull_meV_per_atom": 21, "magnetic_order": "antiferromagnetic"}, "notes_on_the_results": {"notes": ["Every transition is moved up by 0.69 eV, which makes the least direct gap 1.60 eV, as in HSE06. The band gap in HSE06 is 1.58 eV, and without phonons nothing is absorbed between the two.", "The transition across r²SCAN+U+rVV10's least direct gap is forbidden or nearly so: its Kane energy 2|p|²/m is under 0.01 eV. The first transition at that point whose mean Kane energy is 1 eV or more lies 2.95 eV higher.", "The polarisations' onsets lie close together: their spread, from where one reaches 1 per μm to where all do, is 0.06 eV.", "Up to 9 eV, the mean ε₂, smoothed by 0.1 eV, has peaks of 10 at 2.3 eV and 5.3 at 3.6 eV.", "Light of 589 nm lies above the direct gap, so the index there is the real part of a complex one, which we haven't tested and which can change fast with the wavelength. The mean index doesn't rise from 656 nm to 486, where it is 3.52 and 2.67, so it has no Abbe number.", "Sunlight (AM1.5G) offers 26.3 mA/cm² above the band gap of 1.58 eV, of which a film 500 nm thick on a mirror, with no reflection at its front, absorbs 18.6. With only the radiative loss of a perfect absorber with that gap, a film's efficiency would be 21.7%.", "The order of its spins splits polarisations that the given structure makes alike, so the spread of the onsets is unsure, and the birefringence may owe something to that order.", "The remaining notes are on the crystal's structure and ground state.", "The crystal's relaxation began in space group C2/m with 8 atoms in the primitive cell, and ended within 0.03 Å of the higher symmetry of space group P-31m.", "The ground state's band edges weren't searched for again with spin–orbit coupling, so its gap with that may be too wide.", "The crystal has moments on Tc, which has no U, and in our tests on such compounds the gap in r²SCAN+U+rVV10 was typically a third of HSE06's."]}, "run_times": {"this_property": ["HSE06 single point with band energies (16 atoms, 18 k-points, bands at 6 k-points, spin-polarised): 1.9 min on 32 vCPUs (Intel Xeon).", "r²SCAN+U+rVV10 single point with independent-particle optics (16 atoms, 72 k-points, 250 bands, k·p interpolation between the k-points, spin-polarised): 5.8 min on 16 vCPUs (Intel Xeon).", "r²SCAN+U+rVV10 single point with independent-particle optics (16 atoms, 72 k-points, 1 k-point for the optics, 47 empty bands, spin-polarised): 75 s on 16 vCPUs (Intel Xeon).", "Together these used 2.9 vCPU-hours."]}}